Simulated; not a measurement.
{"formula": "AuIn2", "space_group": "Fm-3m", "property": "the elastic constants, and the bulk, shear and Young's moduli", "method": {"name": "small strains, starting from the crystal as relaxed in PBE", "program": "our DFT code", "run_in": "PBE", "as_run": ["Our DFT code strained the relaxed crystal, in PBE."], "in_general": "The cell is strained slightly along each independent direction, its atoms are relaxed, and the elastic constants are read from the stresses, in the ground state's own method and magnetic order. The moduli are Hill's means for a dense polycrystal at 0 K. They say how a perfect crystal gives at first, and nothing of when it yields or breaks. Our DFT code, VASP or ABINIT gives the forces and stresses, and our own scripts fit the constants to them. Outside our DFT code they also relax the atoms, and they correct VASP's stress for its cutoff."}, "notes": ["Our DFT code strained the relaxed crystal, in PBE."], "values": {"bulk_modulus_in_GPa": 54, "shear_modulus_in_GPa": 18, "Young's_modulus_in_GPa": 49}, "structure": {"cell": {"a": 6.689}, "sites": [["Au", "4a", 0, 0, 0], ["In", "8c", 0.25, 0.25, 0.25]], "relaxed_in": "PBE", "starting_structure": "a measured one from the Crystallography Open Database"}, "notes_on_the_results": {"notes": ["Elastic constants in GPa (atoms relaxed under strains of about 2%): C₁₁ = 76.7, C₁₂ = 43.4, C₄₄ = 19.4.", "A polycrystal, by Hill's mean: bulk modulus 54.5 GPa, shear modulus 18.2 GPa, Young's modulus 49.2 GPa, Poisson's ratio 0.35."]}, "run_times": {"this_calculation": ["Our DFT code, PBE relaxation in a fixed cell for the elastic constants, 2 runs (3 atoms, 16×16×16 k-mesh, 3 steps): 9 to 20 s each on 16 vCPUs (AMD EPYC)."]}}